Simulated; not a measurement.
{"formula": "MgNiGe", "space_group": "Pnma", "property": "band gap", "method": {"name": "HSE06, without phonons or spin–orbit coupling", "program": "dft", "known_error": "In our tests HSE06 closed several narrow gaps, of up to 0.3 eV, and an optical one of 0.75 eV. A zero can also be false where the real crystal has a lower symmetry."}, "caution": "The crystal's structure or ground state is in some doubt; see the notes after the results.", "values": {"band_gap_eV": 0.0}, "structure": {"cell": {"a": 6.449, "b": 4.044, "c": 6.879}, "sites": [["Mg", "4c", 0.0035, 0.25, 0.1886], ["Ni", "4c", 0.3464, 0.25, 0.9444], ["Ge", "4c", 0.2094, 0.25, 0.6175]], "relaxed_in": "r²SCAN", "starting_structure": "a calculated one from the Open Quantum Materials Database"}, "ground_state": {"method": "r²SCAN", "program": "dft", "energy_above_hull_meV_per_atom": 0, "band_gap_eV": 0.0, "magnetic_order": "none"}, "notes_on_the_results": {"notes": ["The remaining notes are on the crystal's structure and ground state.", "The crystal's relaxation moved far from the starting structure."]}, "run_times": {"this_property": ["HSE06 single point with band energies (12 atoms, 108 k-points, bands at 9 k-points): 48 s on 16 vCPUs (AMD EPYC)."]}}